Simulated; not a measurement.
{"material": "amorphous Al₆₅Si₃₅ oxynitride with 50% N", "nominal_atomic_percent": {"Al": 27.78, "N": 28.63, "O": 28.63, "Si": 14.96}, "how_its_cells_were_made": "The learned potential PET-MAD-S 1.6 cooled 6 melts of about 101 atoms (starting temperature 3400 to 4200 K) at 75 to 93 K/ps, with its pressure corrected to DFT's, to 45% of their starting temperature, and then to 300 K in a few ps. VASP, in r²SCAN+rVV10 without spin, then relaxed each glass's atoms and volume at 0 K. Springs kept the hot anions from pairing. So fast a quench leaves more disorder than a real glass has, and the composition may really crystallise or unmix.", "cell": "Number 3 of 6. One cell's values scatter about the glass's.", "atoms_in_the_cell": {"Al": 28, "N": 28, "O": 28, "Si": 14}, "structure": {"method": "A learned potential's quench, last relaxed in r²SCAN+rVV10 by our DFT code.", "cubic_cell_side_angstrom": 10.262, "positions_angstrom": {"Al": [[0.72, 1.44, 1.09], [8.77, 8.41, 1.74], [4.57, 0.84, 9.75], [0.17, 8.98, 9.86], [0.74, 9.89, 3.58], [0.38, 5.45, 4.86], [4.07, 4.43, 1.99], [5.13, 10.15, 4.57], [4.48, 8.75, 7.26], [8.0, 0.62, 0.31], [6.35, 6.26, 1.42], [2.21, 9.77, 8.2], [5.85, 9.82, 2.05], [2.24, 7.66, 5.55], [4.9, 5.93, 5.71], [2.54, 0.57, 5.82], [9.67, 3.65, 9.63], [2.78, 9.5, 1.26], [4.57, 2.91, 4.63], [2.39, 4.34, 6.21], [6.93, 10.06, 7.11], [6.62, 3.15, 0.47], [9.82, 6.35, 9.91], [3.54, 4.02, 9.62], [1.08, 5.7, 7.95], [7.41, 4.28, 4.9], [2.7, 6.53, 0.2], [2.27, 1.87, 3.3]], "N": [[4.13, 4.25, 5.72], [6.75, 0.39, 3.65], [1.34, 8.27, 4.09], [0.82, 3.7, 5.32], [2.2, 4.06, 8.16], [1.1, 5.68, 3.08], [6.1, 7.08, 10.08], [6.25, 1.5, 9.94], [9.53, 5.18, 8.45], [0.62, 2.31, 9.7], [1.11, 1.02, 4.73], [1.56, 6.09, 6.23], [3.86, 1.18, 4.68], [9.83, 4.86, 0.94], [8.86, 7.9, 9.97], [0.99, 2.83, 2.29], [6.52, 5.82, 4.86], [7.86, 3.31, 9.16], [7.98, 6.74, 2.43], [2.84, 7.65, 1.8], [8.49, 9.92, 6.1], [7.22, 9.32, 1.0], [8.31, 0.6, 8.64], [1.8, 0.37, 2.22], [4.75, 6.97, 7.28], [1.26, 6.85, 9.42], [2.75, 9.11, 6.54], [4.86, 6.0, 2.38]], "O": [[7.29, 8.3, 4.41], [8.85, 1.94, 4.35], [5.57, 9.51, 6.1], [3.34, 2.19, 9.53], [4.88, 8.82, 3.2], [4.41, 10.26, 1.07], [6.36, 1.55, 7.18], [7.19, 4.67, 1.23], [4.02, 5.74, 9.48], [3.75, 7.03, 4.63], [9.71, 0.14, 0.7], [6.39, 2.97, 4.12], [8.55, 4.27, 3.46], [3.67, 3.14, 3.06], [4.92, 3.75, 0.57], [0.25, 7.96, 1.6], [6.59, 8.9, 8.39], [9.92, 1.79, 6.83], [7.67, 2.07, 1.76], [6.55, 5.3, 8.18], [4.05, 9.87, 8.62], [9.21, 9.56, 3.28], [2.18, 1.25, 7.5], [9.17, 6.4, 4.92], [1.91, 9.53, 9.97], [0.32, 9.64, 8.1], [8.04, 3.93, 6.46], [2.5, 4.77, 0.95]], "Si": [[0.03, 2.23, 5.27], [7.74, 6.77, 4.27], [7.2, 8.32, 9.77], [8.54, 5.1, 2.09], [5.4, 6.36, 8.68], [1.29, 7.34, 2.72], [7.17, 1.85, 8.53], [4.1, 7.32, 3.05], [8.08, 9.69, 4.49], [9.43, 0.34, 7.38], [1.02, 4.43, 1.93], [7.98, 4.57, 7.92], [1.88, 2.43, 8.61], [7.51, 1.94, 3.42]]}}, "density": {"method": "The volume that VASP's r²SCAN+rVV10 gave after the learned potential's quench.", "known_error": "It was 4% from the measured density (root mean square) in 45 oxide glasses and dense films.", "g_per_cm3": 3.06}, "thermal_conductivity": {"method": "Calculated by the harmonic theory of Allen and Feldman, in r²SCAN+rVV10 without spin, by our plane-wave PAW DFT code. That relaxed the cell's atoms again at its volume, to 0.003 eV/Å, and found its force constants by perturbation theory, at 500 eV and Γ. They were interpolated to 4×4×4 wavevectors, with the long-ranged forces of the Born charges. A mode's diffusivity sums its couplings to the others by the heat flux, and we gave that sum's delta function a Gaussian's standard deviation of 1.7 meV, which is four spacings of the lower half of the modes. The modes have Bose–Einstein statistics, and the structure is frozen at every temperature. Anharmonicity, the long free paths of sound waves, any electrons' heat and a film's interfaces are left out.", "known_error": "It usually reads low, and it failed its check on films. For about 55 bulk oxide glasses at room temperature, it gave a median 0.8 of the measured value, and 0.65 to 1.1 for eight in ten. About a quarter of those were measured as diffusivities, which we multiplied by our own heat capacities. For 19 oxide and nitride films the median was 0.8 too, but that range was 0.5 to 1.6, and it predicted the changes between one laboratory's films no better than assuming none. In–Zn and In–Ga–Zn oxides read 0.45 to 0.75, and no oxide of Hf or Zr could be checked. Other temperatures are nearly unchecked, and the cold values can be much lower still, as Si₃N₄'s was at 100 K.", "cautions": ["Some of these results are doubtful; see the notes after them."], "at_300_k_w_per_m_k": 1.46, "along_x_y_and_z_at_300_k_w_per_m_k": [1.44, 1.54, 1.41], "by_temperature_w_per_m_k": {"100 K": 0.538, "150 K": 0.876, "200 K": 1.13, "250 K": 1.32, "300 K": 1.46, "400 K": 1.65, "500 K": 1.75, "600 K": 1.82}, "notes_on_the_results": {"cautions": ["In this cell, halving or doubling the Gaussian changes the value at 100 K by 15%."]}}, "dielectric_response": {"method": "Perturbation theory in r²SCAN+rVV10 by our DFT code, on a shifted 2×2×2 mesh, with the ions' part from the harmonic modes at Γ. One soft mode can dominate that part in a cell.", "known_error": "These weren't themselves checked against measurements. In 356 oxide cells both constants were a median 2% above those of a method in VASP, whose static constant erred by about 25% against measured oxides. That one was 1.6 to 1.8 times too high for five of nine films with much La or Zr, and only 0.4 to 0.6 of the four highest measured constants, those of Nb₂O₅, SrTa₂O₆, LaLuO₃ and a bismuth borate.", "electronic_dielectric_constant": 3.44, "static_dielectric_constant": 8.88, "mean_born_charges_e": {"Al": 2.73, "N": -2.31, "O": -2.03, "Si": 3.22}}, "run_times": ["r²SCAN+rVV10 relaxation, perturbation theory with a field and Allen–Feldman sums in our DFT code (98 atoms): 360 s on 16 vCPUs (AMD EPYC)."]}